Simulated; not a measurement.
{"formula": "C9H7IN2O", "space_group": "P-1", "property": "Bader charges", "method": {"name": "r²SCAN+rVV10, with Bader's analysis of the density", "program": "our DFT code", "known_error": "In our tests on over 100 crystals, our DFT code's and VASP's mean charges of an element differed by 0.01 e in the median, and by about 0.3 e at most, in perchlorates, where our DFT code's match a calculation with all the electrons."}, "notes": ["Sites are numbered by element in the order of the structure's list, and are given only where an element's atoms differ by 0.05 e or more.", "A Bader charge is not an oxidation state: in a salt it's usually smaller, and in an alloy it also counts how the atoms share the space.", "Our own script averages the atoms' charges, and gives any maximum of the density on a bond between two like atoms of a non-metal or metalloid to those atoms.", "The values leave out spin–orbit coupling.", "The remaining notes are on the crystal's structure and ground state.", "In a crystal of molecules, the gap in r²SCAN+rVV10 was typically 35 to 45% narrower than by G₀W₀ in our tests."], "structure": {"cell": {"a": 4.622, "b": 9.067, "c": 11.513, "alpha": 106.98, "beta": 97.41, "gamma": 91.84}, "sites": [["C", "2i", 0.0195, 0.363, 0.2956], ["C", "2i", 0.0244, 0.2518, 0.0742], ["C", "2i", 0.0311, 0.1757, 0.8505], ["C", "2i", 0.0826, 0.6438, 0.8261], ["C", "2i", 0.1447, 0.8162, 0.2662], ["C", "2i", 0.2347, 0.1545, 0.1014], ["C", "2i", 0.2298, 0.2661, 0.3183], ["C", "2i", 0.2957, 0.5418, 0.8464], ["C", "2i", 0.3371, 0.1622, 0.2216], ["H", "2i", 0.0694, 0.5558, 0.6308], ["H", "2i", 0.0717, 0.9005, 0.3433], ["H", "2i", 0.1085, 0.7007, 0.2756], ["H", "2i", 0.2647, 0.6942, 0.0579], ["H", "2i", 0.3191, 0.0731, 0.0274], ["H", "2i", 0.3782, 0.8369, 0.2654], ["H", "2i", 0.5022, 0.0857, 0.238], ["O", "2i", 0.2594, 0.1111, 0.8519], ["N", "2i", 0.0842, 0.752, 0.0448], ["N", "2i", 0.4685, 0.4574, 0.8623], ["I", "2i", 0.392, 0.2722, 0.4984]], "relaxed_in": "r²SCAN+rVV10", "starting_structure": "a measured one from the Crystallography Open Database"}, "values": {"mean_charges_e": {"C": 0.3, "H": 0.14, "O": -1.24, "N": -1.3, "I": 0.12}, "charges_of_unlike_sites_e": {"C1": 0.03, "C2": 0.46, "C3": 1.5, "C4": 0.12, "C5": -0.06, "C6": 0.01, "C7": -0.25, "C8": 0.91, "C9": 0.0, "H1": 0.09, "H2": 0.05, "H3": 0.05, "H4": 0.48, "H5": 0.12, "H6": 0.08, "H7": 0.13}, "mean_basin_volumes_Å3": {"C": 9.5, "H": 5.7, "O": 16.9, "N": 17.1, "I": 47.9}}, "ground_state": {"method": "r²SCAN+rVV10", "program": "our DFT code", "energy_above_hull_meV_per_atom": 289, "magnetic_order": "none"}, "run_times": {"this_property": ["Our DFT code, r²SCAN+rVV10 single point with Bader charges (40 atoms, 84 k-points): 26 s on 16 vCPUs (AMD EPYC)."]}}